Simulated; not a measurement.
{"formula": "NiIrPt2", "space_group": "Cmmm", "property": "a calculation that gave no result", "of": {"calculation": "magnetocrystalline anisotropy", "settings": {"functional": "r2SCAN", "self-consistent": false}}, "method": {"name": "magnetocrystalline anisotropy, for the crystal as relaxed in r²SCAN", "program": "dft"}, "notes": ["The remaining notes are on the crystal's structure and ground state.", "r²SCAN can give a metal moments that are too large, or that the real one lacks, and can choose the wrong order."], "structure": {"cell": {"a": 5.4, "b": 7.689, "c": 2.714}, "sites": [["Ni", "2a", 0, 0, 0], ["Ir", "2b", 0.5, 0, 0], ["Pt", "4f", 0.25, 0.25, 0.5]], "relaxed_in": "r²SCAN", "starting_structure": "a calculated one from the Alexandria database"}, "ground_state": {"method": "r²SCAN", "program": "dft", "energy_above_hull_meV_per_atom": 46, "magnetic_order": "ferromagnetic"}, "notes_on_the_results": {"notes": ["The anisotropy is not settled, since the finest k-mesh gives K = 1.32 MJ/m³, but only to within about 0.47. Spin–orbit coupling is added to the collinear state by second variation. In r²SCAN the spin moments within atomic spheres are Ni 1.10, Ir 0.32, Pt 0.19 μB. The net spin moment gives μ₀M = 0.36 T. The magnetic atoms are taken to be those of Ni. The finest k-mesh has 18,522 points, with 44 empty bands and a smearing of 0.1 eV."]}, "run_times": {"this_calculation": ["r²SCAN single point with force-theorem magnetic anisotropy (4 atoms, 686 k-points, spin-polarised): 35 s on 4 vCPUs (AMD EPYC).", "r²SCAN single point with force-theorem magnetic anisotropy, 2 runs (4 atoms, 686 k-points, spin-polarised): 96 s (5,488-point k-mesh for the non-self-consistent bands) and 2.1 min (18,522-point k-mesh for the non-self-consistent bands) on 16 vCPUs (Intel Xeon).", "pymatgen, Ewald sums of magnetic dipoles: 1 s on 4 vCPUs (AMD EPYC).", "Together these used 61 vCPU-minutes."]}}